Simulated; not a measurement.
{"formula": "Mg3CdTe4", "space_group": "P-43m", "property": "a dopant's or impurity's charge states, levels and formation energy", "of": {"defect": "interstitial F"}, "series": ["Guests between the atoms in Mg3CdTe4 (P-43m)", "F between the atoms in different crystals"], "results": {"r²SCAN+rVV10": {"method": {"name": "r²SCAN+rVV10 supercell at one k-point, searched from several starting structures in PBEsol, corrected for its size, and set against HSE06's band edges, with the energies of the states that are stable or nearly so from a larger supercell of 96 atoms", "program": "VASP 6.6.1 for the supercells and the alignment of the band edges, and our DFT code for the host's permittivities, gap in HSE06 and competing phases, with our own scripts for the search, the relaxations and the size correction", "known_error": "As it's run here, against 10 measured levels of interstitials (all in Si or Ge), this method was 0.08 eV off on average, or 7% of the gap (18% at worst), where guessing mid-gap is 27% off. Any that it didn't find in the gap (2) count as at its edge. That passed our mark. The tests of the method as it's run here weren't blind: the calculation, and our rules for which values count, were refined after results on those cases had been seen, though nothing was fitted to them. Localised holes have come out as much as 0.8 eV too deep, which for Zn in Ga₂O₃ was 108% of the measured depth. Formation energies were checked only for 8 interstitial 3d metals in Si, and were 0.43 eV (16%) from measured ones on average, and mostly too low.", "formation_energies": "They are VASP's, all raised by 0.06 eV, which is our DFT code's difference from it on single points at a charge of −1, each with its own elements. That is because VASP's PAW files here are lighter."}, "values": {"host_band_gap_in_HSE06_eV": 2.75, "stable_charges": [1, 0, -1], "transition_levels": [{"charges": "+1/0", "rests_on": "the carrier's orbital in the distorted cell without it, which avoids self-interaction", "above_valence_band_eV": 0.41, "below_conduction_band_eV": 2.35}, {"charges": "0/-1", "rests_on": "the carrier's orbital in the distorted cell without it, which avoids self-interaction", "above_valence_band_eV": 0.5, "below_conduction_band_eV": 2.25, "kind": "hole localised at the defect"}], "formation_energy_with_fermi_level_at_valence_band_top_eV": {"+1": 1.45, "0": 1.85, "-1": 2.35}, "formation_energy_with_fermi_level_in_mid_gap_eV": 0.98, "growth_for_these_energies": {"favours_the_defect": "most", "chemical_potentials_from_elements_at_0_K_eV": {"F": -4.83}, "in_equilibrium_with": ["solid MgTe₂ from the Materials Project", "solid MgTe from the Materials Project", "solid MgF₂ from the Materials Project"]}, "unpaired_electrons": {"+1": 0, "0": 1, "-1": 0}, "capture_of_a_carrier": {"charge_before": 0, "captures": "electron", "zero_phonon_line_eV": 2.25, "mean_phonon_energy_meV": 25, "huang_rhys_factor": 13.5, "classical_barrier_to_nonradiative_capture_eV": 2.66, "emission_peak_if_radiative_eV": 1.91}}, "bader_charges": {"method": "Bader's partition of r²SCAN+rVV10's density in our DFT code, on VASP's structures and spins, in units of e. They are usually much smaller than formal charges.", "by_the_cell's_charge": {"+1": {"guest": -0.94, "nearest_neighbours": [{"element": "Mg", "count": 2, "mean_charge": 1.67, "in_the_perfect_crystal": 1.6}]}, "−1": {"guest": -0.99, "nearest_neighbours": [{"element": "Mg", "count": 3, "mean_charge": 1.65, "in_the_perfect_crystal": 1.6}]}}}, "second_code": {"method": "Our DFT code repeated the stable states in r²SCAN+rVV10 as single points on VASP's structures and spins, with its own PAW files and its own energies of the elements. It then searched each for a lower electronic state, with the spin free and the atoms held. The structures, the band edges, any change in a larger supercell and any hydrogen-like estimate are taken from the first calculation, so those aren't checked. For a localised carrier only the closed shell at its structure was repeated, since its energy is taken from that.", "levels_above_valence_band": {"(+1/0)": {"VASP_eV": 0.41, "dft_eV": 0.44, "difference_as_percent_of_the_gap": 1.1}, "(0/−1)": {"VASP_eV": 0.5, "dft_eV": 0.51, "difference_as_percent_of_the_gap": 0.1}}, "formation_energy_from_the_elements_in_mid_gap": {"VASP_eV": -3.92, "dft_eV": -3.86, "difference_as_percent": 1.6}, "search_by_charge": {"+1": "It found no state more than 0.05 eV lower.", "−1": "It found no state more than 0.05 eV lower."}}}, "HSE06": {"method": {"name": "HSE06 supercell at one k-point, with the atoms relaxed from where r²SCAN+rVV10 left them after a search in PBEsol, and corrected for its size, with r²SCAN+rVV10's changes of energy in a larger supercell of 96 atoms", "program": "Our DFT code, after the semilocal runs in VASP 6.6.1, with our own scripts for the search, the relaxations and the size correction", "known_error": "As it's run here, against 9 measured levels of interstitials (all in Si or Ge), this method was 0.13 eV off on average, or 12% of the gap (28% at worst), where guessing mid-gap is 26% off. Any that it didn't find in the gap (2) count as at its edge. That missed our pass mark, since it lacked over a fifth of the levels. It gave no value for 1 more. The tests of the method as it's run here weren't blind: the calculation, and our rules for which values count, were refined after results on those cases had been seen, though nothing was fitted to them. It usually binds a localised hole less deeply than the study in r²SCAN does."}, "values": {"host_band_gap_eV": 2.75, "stable_charges": [1, -1], "transition_levels": [{"charges": "+1/-1", "above_valence_band_eV": 0.53, "below_conduction_band_eV": 2.23}]}}, "DD-RSH-CAM": {"method": {"name": "DD-RSH-CAM supercell at one k-point, with the atoms relaxed from where r²SCAN+rVV10 left them after a search in PBEsol, and corrected for its size, with r²SCAN+rVV10's changes of energy in a larger supercell of 96 atoms", "program": "Our DFT code, after the semilocal runs in VASP 6.6.1, with our own scripts for the search, the relaxations and the size correction", "known_error": "As it's run here, against 9 measured levels of interstitials (all in Si or Ge), this method was 0.23 eV off on average, or 20% of the gap (54% at worst), and mostly too high, where guessing mid-gap is 26% off. Any that it didn't find in the gap (2) count as at its edge. That missed our pass mark, since it lacked over a fifth of the levels. It gave no value for 1 more. The tests of the method as it's run here weren't blind: the calculation, and our rules for which values count, were refined after results on those cases had been seen, though nothing was fitted to them. Localised holes have come out over 1 eV too deep, which for Li in MgO is over 150% of the measured depth."}, "values": {"host_band_gap_eV": 3.36, "stable_charges": [3, 1, -1], "further_charges_may_be_stable": true, "transition_levels": [{"charges": "+3/+1", "above_valence_band_eV": 0.03, "below_conduction_band_eV": 3.33}, {"charges": "+1/-1", "above_valence_band_eV": 0.81, "below_conduction_band_eV": 2.55}]}}}, "formation_energy_from_the_elements_in_mid_gap": {"about": "The guest comes from its element at 0 K, and any atom that it replaces returns to its own, so no compound limits their chemical potentials. The Fermi level is in the middle of HSE06's gap, and each method has its own lowest charge there. The elements have r²SCAN's structures and magnetic orders in each method, but for weak moments and moves worth under 0.05 eV, and any change that r²SCAN found in a larger supercell is added in each. Unless it's noted otherwise, the r²SCAN and rev-vdW-DF2 values are VASP's, shifted by our DFT code's difference from it on single points in r²SCAN. The HSE06 value comes from the same code and supercells as its levels, with no dispersion forces. The rev-vdW-DF2 value comes from single points in VASP on r²SCAN's structures and spins, at each charge within 0.5 eV of the lowest in r²SCAN. HSE06's and rev-vdW-DF2's formation energies haven't been checked against measurements.", "r²SCAN+rVV10": {"program": "VASP, shifted towards our DFT code", "charge": -1, "energy_eV": -3.86}, "HSE06": {"program": "our DFT code", "charge": -1, "energy_eV": -3.53, "by_charge_with_fermi_level_at_valence_band_top_eV": {"+1": -3.21, "−1": -2.16}}, "rev-vdW-DF2": {"program": "VASP, shifted towards our DFT code", "charge": -1, "energy_eV": -3.74}, "agreement": {"on_the_sign": "they agree", "spread_as_percent_of_the_mean_size": 9}}, "explaining_quantities": {"about": "These are for the first supercell, and the charges that came out stable, except those whose energy is only an estimate. Each functional relaxes from the last one's structure, and stops once it's predicted to gain under 8 meV more (16 in r²SCAN, after its first step), so distances may be a few hundredths of an Å off its own minimum, or still the last one's. One k-point can split bonds that should be equal, by as much as 6% for a soft centre in a narrow gap, and so a splitting of that size doesn't show a real distortion. A guest's move off its site may be false too. Orbitals are Kohn–Sham ones at the supercell's one k-point, which misses the band edges, and count from that functional's own valence-band top with no correction for the cell's charge, so they aren't transition levels. The nearest atoms needn't all be bonded.", "host_band_edges_on_r²SCAN+rVV10's_structure_with_the_mean_potentials_aligned": {"r²SCAN+rVV10": {"valence_band_top_eV": 0.0, "conduction_band_bottom_eV": 2.4}, "HSE06": {"valence_band_top_eV": -0.29, "conduction_band_bottom_eV": 2.46}}, "host_static_permittivity_in_r²SCAN_principal_values": [7.9, 7.9, 7.9], "r²SCAN+rVV10": {"moments_and_shares": "within VASP's atomic spheres", "by_charge": {"+1": {"nearest_atoms_Å": {"Mg": [1.91, 1.96], "Te": [2.85, 3.62]}, "largest_move_of_a_host_atom_Å": 1.66, "the_cell's_moment_μB": 0, "highest_filled_orbital": {"eV": -0.18, "percent_on_the_guest": 0}, "lowest_empty_orbital": {"eV": 1.66, "percent_on_the_guest": 4}}, "0": {"nearest_atoms_Å": {"Mg": [2.03, 2.04, 2.07], "Te": [3.22]}, "largest_move_of_a_host_atom_Å": 0.68, "percent_of_the_trapped_carrier_on_the_guest": 0}, "-1": {"no_atom_moved_in_this_functional": true, "nearest_atoms_Å": {"Mg": [2.05, 2.07, 2.07], "Te": [3.22]}, "largest_move_of_a_host_atom_Å": 0.63, "the_cell's_moment_μB": 0, "highest_filled_orbital": {"eV": -0.09, "percent_on_the_guest": 0}, "lowest_empty_orbital": {"eV": 3.19, "percent_on_the_guest": 0}}}}, "HSE06": {"moments_and_shares": "Hirshfeld's and Voronoi's, in our DFT code", "by_charge": {"+1": {"nearest_atoms_Å": {"Mg": [1.91, 1.96], "Te": [2.88, 3.62]}, "largest_move_of_a_host_atom_Å": 1.69, "the_cell's_moment_μB": 0, "highest_filled_orbital": {"eV": -0.19, "percent_on_the_guest": 0}, "lowest_empty_orbital": {"eV": 2.25, "percent_on_the_guest": 6}}, "-1": {"nearest_atoms_Å": {"Mg": [2.05, 2.07, 2.07], "Te": [3.22]}, "largest_move_of_a_host_atom_Å": 0.63, "the_cell's_moment_μB": 0, "highest_filled_orbital": {"eV": -0.11, "percent_on_the_guest": 0}, "lowest_empty_orbital": {"eV": 3.66, "percent_on_the_guest": 0}}}}, "DD-RSH-CAM": {"moments_and_shares": "Hirshfeld's and Voronoi's, in our DFT code", "by_charge": {"+3": {"nearest_atoms_Å": {"Mg": [1.89, 1.89], "Te": [3.8, 3.82]}, "largest_move_of_a_host_atom_Å": 2.89, "the_cell's_moment_μB": 0, "highest_filled_orbital": {"eV": -0.16, "percent_on_the_guest": 0}, "lowest_empty_orbital": {"eV": 2.24, "percent_on_the_guest": 0}}, "+1": {"nearest_atoms_Å": {"Mg": [1.89, 1.94], "Te": [2.89, 3.61]}, "largest_move_of_a_host_atom_Å": 1.7, "the_cell's_moment_μB": 0, "highest_filled_orbital": {"eV": -0.19, "percent_on_the_guest": 0}, "lowest_empty_orbital": {"eV": 2.84, "percent_on_the_guest": 6}}, "-1": {"nearest_atoms_Å": {"Mg": [2.05, 2.06, 2.07], "Te": [3.22]}, "largest_move_of_a_host_atom_Å": 0.64, "the_cell's_moment_μB": 0, "highest_filled_orbital": {"eV": -0.11, "percent_on_the_guest": 0}, "lowest_empty_orbital": {"eV": 4.29, "percent_on_the_guest": 0}}}}}, "structure": {"host": {"relaxed_in": "r²SCAN+rVV10", "relaxed_by": "our DFT code", "cell": {"a": 6.458}, "sites": [["Mg", "3c", 0, 0.5, 0.5], ["Cd", "1a", 0, 0, 0], ["Te", "4e", 0.2529, 0.2529, 0.2529]], "starting_structure": "an ordered model of a disordered alloy, made by putting other elements into a structure from the Materials Project or the Crystallography Open Database and relaxing it with the learned potential PET-OMat"}, "defect_in_r²SCAN+rVV10": {"supercell_vectors_Å": [[6.458, -6.458, 6.458], [6.458, -6.458, -6.458], [6.458, 12.917, 0.0]], "the_16_nearest_atoms_from_the_guest_by_charge_Å": {"+1": [["Mg", 0.52, 1.21, -1.39], ["Mg", 0.24, -1.47, 1.27], ["Te", -2.56, -1.24, 0.09], ["Te", 2.0, 3.01, 0.07], ["Te", 1.93, -0.23, 3.17], ["Te", 1.9, -3.29, -0.03], ["Mg", -3.21, 1.26, 1.63], ["Te", 1.94, -0.23, -3.31], ["Mg", 3.61, 1.34, 1.62], ["Cd", -2.91, -1.66, -2.64], ["Te", -1.29, 2.8, 3.0], ["Te", -1.17, 2.8, -3.1], ["Cd", 3.63, -1.93, -1.81], ["Te", -1.14, -3.28, 3.19], ["Mg", 0.31, 4.6, 1.57], ["Mg", 0.34, 1.37, 4.78]], "0": [["Mg", -0.94, 1.04, -1.47], ["Mg", -0.94, -1.48, 1.05], ["Mg", 1.46, 1.04, 1.04], ["Te", 0.29, 3.2, -0.28], ["Te", 0.34, -0.33, 3.21], ["Te", -3.3, -0.36, -0.29], ["Cd", 2.02, -1.98, -1.95], ["Te", 0.3, -0.35, -3.53], ["Te", 3.55, -0.36, -0.22], ["Te", 0.35, -3.56, -0.27], ["Te", -2.84, 2.84, 2.84], ["Mg", -1.33, 1.32, 4.64], ["Mg", -1.32, 4.68, 1.37], ["Te", -2.82, 2.63, -3.27], ["Te", -2.88, -3.25, 2.65], ["Mg", -4.72, 1.39, 1.4]], "-1": [["Mg", 1.42, 1.04, 1.05], ["Mg", -1.07, 1.04, -1.43], ["Mg", -1.06, -1.43, 1.06], ["Te", 0.23, 3.2, -0.26], ["Te", 0.29, -0.31, 3.22], ["Te", -3.23, -0.28, -0.26], ["Cd", 1.91, -1.96, -1.93], ["Te", 3.51, -0.3, -0.26], ["Te", 0.24, -0.3, -3.52], ["Te", 0.27, -3.53, -0.23], ["Te", -2.9, 2.88, 2.9], ["Mg", -1.38, 1.34, 4.67], ["Mg", -4.7, 1.35, 1.39], ["Mg", -1.37, 4.69, 1.41], ["Te", 3.3, 2.78, 2.75], ["Te", -2.8, 2.74, -3.34]]}}}, "notes": {"on all the methods": ["Charges from +3 to −1 were calculated, in a supercell of 48 atoms whose images lie 11.2 Å apart. There, at one mean-value k-point, away from Γ, VASP relaxed 159 defect structures with PBEsol, and then, with r²SCAN+rVV10, the best at each charge that the defect held. A relaxation stops, often at its first step in the second functional, once it is predicted to gain under 4 meV more in the first or 8 meV in the second (16 after its first step), and that gain is counted. One that runs out of steps may have up to 50 meV left. The size correction (after Kumagai and Oba) uses a static permittivity of 7.9. Of the structures in PBEsol, 112 began from random places, at charges of +3, +2, +1, 0 and −1, and 17 of these came to no usable end. An earlier best structure at each such charge was also relaxed further in PBEsol, towards a tolerance of 0.2 meV. Where PBEsol left other forms near the best there, the lowest few were relaxed in r²SCAN+rVV10 too. Last, seven in PBEsol began from the best structure of a nearby charge. That stage, with its finds carried to nearby charges, lowered the first supercell's own state by 0.13 eV at +2 and 0.12 eV at 0. Since the first supercell's size can decide between close structures, three more of them, at charges of +1 and −1, were relaxed in r²SCAN+rVV10 in a larger one too. No clearly lower state came of that.", "Only its likeliest places and some random ones were calculated, so a lower one may have been missed.", "A guest that takes a host atom's site, and leaves that atom between the others, can count as this defect too, but the search often misses such forms. The values aren't compared with those of the two as separate defects, which may cost less.", "Only the nearest neighbours are listed, so longer bonds may be left out.", "Every value leaves out spin–orbit coupling, which in r²SCAN+rVV10 narrows the host's gap by 0.26 eV (11%).", "The host was relaxed with its symmetry kept. On a coarser k-mesh that both codes took, VASP's gap with the supercell's PAW files differs from our DFT code's in HSE06 by −0.081 eV (−3.0%), and in DD-RSH-CAM by −0.085 eV (−2.5%). The conduction-band bottom is set by our DFT code's gap, so depths below it from VASP's cells would change by as much against VASP's own.", "DD-RSH-CAM's share of exact exchange comes from the electronic permittivity in r²SCAN, and wasn't made self-consistent. Fitted to the screening in the random-phase approximation on r²SCAN's bands, its inverse range is 1.11 Å⁻¹.", "The search can still miss a lower structure. In 91 settled defects of a random sample, twelve further random starting structures at each charge that they held lowered the least energy at some Fermi level by over 0.1 eV in 11, in r²SCAN's first supercell. The median of those falls was 0.4 eV (17% of the gap), and the largest 1.9 eV. Counting unstable charges too, 27 of 424 states fell by over 0.1 eV. This record's search had one more round than was tested there, and how often that still misses a structure wasn't measured.", "At a charge of +2 and 0, the search's last stage replaced its earlier state, for a gain of under 0.5 eV. That earlier state could still be the lower in a larger supercell or a hybrid.", "To scale any error here, 0.1 eV is 3.6% of this crystal's gap in HSE06. The tests and other runs of ours that the methods' notes cite mostly used earlier builds of the programs."], "on r²SCAN+rVV10": ["Aligned by the mean electrostatic potential, HSE06's valence-band top lies 0.29 eV below r²SCAN+rVV10's, and its conduction-band bottom 0.06 eV above r²SCAN+rVV10's, whose gap is 2.40 eV with the supercell's settings. Unless it is said below, a deep level stays put while those edges move, so its depth changes by that edge's shift.", "With r²SCAN+rVV10, VASP also relaxed the states that are stable or nearly so in a larger supercell, of 96 atoms whose images lie 15.8 Å apart, and corrected them likewise. That changed their energies by +0.04 eV at +1, +0.02 eV at 0 with the hole trapped and +0.04 eV at −1. The results include those changes, while the structures and the relaxation that follows a capture are the first cell's. Any other charge takes the change of the nearest one that was repeated without a trapped carrier. Counting from the valence-band top, the first cell alone gave (+1/0) at 0.42 eV; (0/−1) at 0.48 eV.", "At the level (0/−1) the hole is localised on a single Te (one with 1 Cd and 3 Mg neighbours). Its energy is taken from the orbital that it empties, in the distorted cell with that orbital filled, since r²SCAN would spread it out, and moves with the valence-band top from r²SCAN to HSE06.", "At a charge of −1, it has 3 Mg at 2.06 Å. At a charge of +1, it has 2 Mg at 1.91 to 1.96 Å, and one Te atom has moved 1.7 Å away from it, and two Te have formed a bond of 2.79 Å. At a charge of 0 the defect has the localised hole. 51% of its orbital is on one Te, with 26% in all on two more Te nearby. The first Te's 3 bonds to Mg, of 2.74 to 2.79 Å, lengthen by between 0.07 and 0.20 Å, and its bond to Cd, of 2.81 Å, lengthens by 0.06 Å.", "These energies put the crystal 1 meV per atom above its competing phases of other formulas, which is within the functional's error, so it is taken as level with them, which narrows the chemical potentials' range or fixes them. From its element at 0 K, whatever else that would form, it costs 4.83 eV less.", "At a charge of 0 the defect can capture an electron from the conduction-band bottom, which frees 2.25 eV. The atoms then move, by 4.1 amu^½ Å in mass-weighted distance, and give 0.34 eV to phonons, so the emission peaks at 1.91 eV. Of that relaxation, 0.09 eV is the correction for the cell's size, mostly for the ions' polarisation beyond it. The motion and its forces are only those within the cell. By the forces that set off that motion, the phonons' mean energy is 25 meV, and so the Huang–Rhys factor is 14. That makes the band 0.22 eV wide at half its height in the cold, and 0.33 eV at 300 K. The two states' parabolas cross 2.7 eV up, which is the classical barrier to capture without light. Any error in HSE06's gap passes into these energies. Stiff modes rule the phonons' mean energy, so the Huang–Rhys factor is a lower bound. In our tests of an earlier version of this method in GaN, emission peaks were 0.15 to 0.9 eV too low, or 4 to 26% of its gap.", "At a charge of +3 at least one starting structure didn't settle, or moved atoms too far out for this cell, and is left out.", "F₂ is taken as no richer than at 1000 K and 1 bar, and all else is at 0 K. With the Fermi level less than 0.40 eV below the conduction-band bottom its energy is below zero, so it would form until it had pushed the Fermi level back.", "The charge 0 is stable by only 0.05 eV, which is within this method's error, so it may not be stable at all. HSE06 often makes so wide a gap too narrow, by a few tenths of an eV or, in the widest, by over 2 eV, so levels may lie further from one edge or both than is given, and one just inside the true gap may be missed. The edges' error also passes into the formation energies of charged states, and of those with a shallow or localised carrier.", "The chemical potentials rest on energies at 0 K in r²SCAN+rVV10, by our DFT code, of the elements, the host and any competing phases, each relaxed within its symmetry and searched for lower magnetic states in small cells. Those phases were picked from lists of known and predicted crystals by earlier calculations and learned potentials' estimates, so one may have been missed. Unmeasured cells that seem to be only the host with a little of the guest weren't counted."], "on HSE06": ["Our DFT code then relaxed the perfect cell and six of the defect's structures in HSE06, on the same lattice but without dispersion forces. The perfect cell's atoms hardly moved. The valence-band top and the gap of 2.75 eV are HSE06's by our DFT code for the crystal's own cell, whose atoms were relaxed likewise, but on a k-mesh and with its symmetry kept. That hardly changed the gap.", "At each structure's end our DFT code searched for a lower electronic state, with the net spin free. The atoms were held in that search, so it can miss a state that is lower only once they have moved. For the states that count it found none more than 0.03 eV lower.", "With r²SCAN+rVV10, VASP also relaxed the states that are stable or nearly so in a larger supercell, of 96 atoms whose images lie 15.8 Å apart, and corrected them likewise. That changed their energies by +0.04 eV at +1, +0.02 eV at 0 and +0.04 eV at −1. HSE06 wasn't run in that cell, and its energies at those charges are given the same changes. Any other charge takes the change of the nearest one that was repeated without a trapped carrier. Where its own hole is spread and not trapped, that state takes the change of the one without it.", "As the Fermi level rises through the gap, the defect's charge goes from +1 to −1. (+1/−1) lies 0.53 eV above the valence-band top and 2.23 eV below the conduction-band bottom. It takes more than one electron at once (negative U), and there the charge 0 lies 0.32 eV higher.", "Counting from the valence-band top, the study from r²SCAN+rVV10's energies, in the same gap, has (+1/0) at 0.41 eV; (0/−1) at 0.50 eV. That study's energy at a charge of 0 isn't plain r²SCAN's, whose self-interaction tends to spread a carrier. The trapped hole's energy is taken from its orbital, as calculated in the same structure without that carrier.", "At a charge of −1, it has 3 Mg at 2.06 Å. At a charge of +1, it has 2 Mg at 1.91 to 1.96 Å, and one Te atom has moved 1.7 Å away from it, and two Te have formed a bond of 2.77 Å.", "At a charge of +3 it can rearrange, but the best such structure that was found misses being stable by 0.44 eV where it comes nearest: it has 2 Mg at 1.90 Å, and one Te atom has moved 2.9 Å away from it, and two Te have formed a bond of 2.99 Å.", "The defect's own relaxation in HSE06 gained 0.03 eV at +3, 0.06 eV at +2, 0.01 eV at +1, 0.00 eV at 0 and 0.01 eV at −1. With self-interaction taken out, the study in r²SCAN traps a hole 0.50 eV from the valence-band top, at a charge of 0. Methods can differ by half an eV or more on such a carrier, even on one structure.", "The following capture's numbers are only for information, and aren't settled, since one of its two states isn't counted as stable. At a charge of 0 the defect can capture an electron from the conduction-band bottom, which frees 2.55 eV. The atoms then move, by 4.1 amu^½ Å in mass-weighted distance, and give 0.34 eV to phonons, so the emission peaks at 2.20 eV. Of that relaxation, 0.08 eV is the correction for the cell's size, mostly for the ions' polarisation beyond it. The motion and its forces are only those within the cell. By the forces that set off that motion, the phonons' mean energy is 25 meV, and so the Huang–Rhys factor is 14. That makes the band 0.22 eV wide at half its height in the cold, and 0.33 eV at 300 K. The two states' parabolas cross 3.5 eV up, which is the classical barrier to capture without light. Any error in HSE06's gap passes into these energies. This capture is at the level (0/−1), 0.21 eV above the valence-band top and 2.55 eV below the conduction-band bottom. That isn't among the levels above, since the state at a charge of 0 misses being stable by 0.32 eV where it comes nearest. In that state, with one unpaired electron and 45% of the atoms' spin on one Te, it has 3 Mg at 2.03 to 2.07 Å.", "At a charge of +3 at least one starting structure didn't settle, or moved atoms too far out for this cell, and is left out.", "HSE06 often makes so wide a gap too narrow, by a few tenths of an eV or, in the widest, by over 2 eV, so levels may lie further from one edge or both than is given, and one just inside the true gap may be missed."], "on DD-RSH-CAM": ["Our DFT code then relaxed the perfect cell and six of the defect's structures in DD-RSH-CAM, on the same lattice but without dispersion forces. The perfect cell's atoms moved by up to 0.01 Å, which gained 0.00 eV, and the defect's structures were given the same moves beforehand. The valence-band top and the gap of 3.36 eV are DD-RSH-CAM's by our DFT code for the crystal's own cell, whose atoms were relaxed likewise, but on a k-mesh and with its symmetry kept. That narrowed the gap by 0.01 eV. DD-RSH-CAM's share of exact exchange falls from 100% at short range to 18% at long range, which is the inverse of the crystal's electronic permittivity, and is half way between at 0.4 Å.", "At each structure's end our DFT code searched for a lower electronic state, with the net spin free. The atoms were held in that search, so it can miss a state that is lower only once they have moved. For the states that count it found none more than 0.03 eV lower.", "With r²SCAN+rVV10, VASP also relaxed the states that are stable or nearly so in a larger supercell, of 96 atoms whose images lie 15.8 Å apart, and corrected them likewise. That changed their energies by +0.04 eV at +1, +0.02 eV at 0 and +0.04 eV at −1. DD-RSH-CAM wasn't run in that cell, and its energies at those charges are given the same changes. Any other charge takes the change of the nearest one that was repeated without a trapped carrier. Where its own hole is spread and not trapped, that state takes the change of the one without it.", "As the Fermi level rises through the gap, the defect's charge goes from +3 to +1, then −1. (+3/+1) lies 0.03 eV above the valence-band top and 3.33 eV below the conduction-band bottom. It takes more than one electron at once, but there the charge +2 lies 0.06 eV higher, so near that a negative U isn't shown. (+1/−1) lies 0.81 eV above the valence-band top and 2.55 eV below the conduction-band bottom. It takes more than one electron at once (negative U), and there the charge 0 lies 0.32 eV higher.", "Counting from the valence-band top, the study from r²SCAN+rVV10's energies, in HSE06's gap of 2.8 eV, has (+1/0) at 0.41 eV; (0/−1) at 0.50 eV. That puts (+1/0) 2.35 eV and (0/−1) 2.25 eV below HSE06's conduction-band bottom. That study's energy at a charge of 0 isn't plain r²SCAN's, whose self-interaction tends to spread a carrier. The trapped hole's energy is taken from its orbital, as calculated in the same structure without that carrier.", "At a charge of −1, it has 3 Mg at 2.06 Å. At a charge of +1, it has 2 Mg at 1.89 to 1.94 Å, and one Te atom has moved 1.7 Å away from it, and two Te have formed a bond of 2.77 Å. At a charge of +3, it has 2 Mg at 1.89 Å, and one Te atom has moved 2.9 Å away from it, and two Te have formed a bond of 2.97 Å.", "The defect's own relaxation in DD-RSH-CAM gained 0.05 eV at +3, 0.12 eV at +2, 0.04 eV at +1, 0.03 eV at 0 and 0.02 eV at −1. With self-interaction taken out, the study in r²SCAN traps a hole 0.50 eV from the valence-band top, at a charge of 0. Methods can differ by half an eV or more on such a carrier, even on one structure.", "The following capture's numbers are only for information, and aren't settled, since one of its two states isn't counted as stable. At a charge of 0 the defect can capture an electron from the conduction-band bottom, which frees 2.86 eV. The atoms then move, by 10.9 amu^½ Å in mass-weighted distance, and give 1.09 eV to phonons, so the emission peaks at 1.78 eV. Of that relaxation, 0.10 eV is the correction for the cell's size, mostly for the ions' polarisation beyond it. The motion and its forces are only those within the cell. By the forces that set off that motion, the phonons' mean energy is 18 meV, and so the Huang–Rhys factor is 62. That makes the band 0.33 eV wide at half its height in the cold, and 0.57 eV at 300 K. The two states' parabolas cross 0.73 eV up, which is the classical barrier to capture without light. Any error in DD-RSH-CAM's gap passes into these energies. This capture is at the level (0/−1), 0.49 eV above the valence-band top and 2.86 eV below the conduction-band bottom. That isn't among the levels above, since the state at a charge of 0 misses being stable by 0.32 eV where it comes nearest. In that state, with one unpaired electron and 70% of the atoms' spin on one Te, it has 2 Mg at 1.89 to 1.92 Å, and one Te atom has moved 0.9 Å away from it.", "At a charge of +3 at least one starting structure didn't settle, or moved atoms too far out for this cell, and is left out. That near the valence-band top, and at so high a charge, (+3/+1) may not lie in the gap at all, given the error of the correction for the cell's size.", "At a charge of +3 it has pushed one Te so far that it may have taken that atom's site, and left that atom as the interstitial. The two may then cost less apart."]}, "run_times": ["HSE06 single point, with a search for lower states, in our DFT code, 2 runs (48 to 49 atoms): 397 to 601 s each on 8 vCPUs (Intel Xeon).", "HSE06 relaxation, with a search for lower states, in our DFT code, 7 runs (48 to 49 atoms): 244 to 3,048 s each on 8 vCPUs (AMD EPYC, Intel Xeon).", "HSE06 band edges of the host in our DFT code, 2 runs (8 atoms): 17 to 38 s each on 16 vCPUs (AMD EPYC, Intel Xeon).", "HSE06 relaxation of the host's own cell in our DFT code (8 atoms): 12 s on 8 vCPUs (Intel Xeon).", "DD-RSH-CAM single point, with a search for lower states, in our DFT code, 2 runs (48 to 49 atoms): 286 to 913 s each on 8 vCPUs (AMD EPYC, Intel Xeon).", "DD-RSH-CAM relaxation, with a search for lower states, in our DFT code, 8 runs (48 to 49 atoms): 622 to 4,159 s each on 8 vCPUs (AMD EPYC, Intel Xeon).", "DD-RSH-CAM band edges of the host in our DFT code, 2 runs (8 atoms): 24 to 75 s each on 16 vCPUs (AMD EPYC, Intel Xeon).", "DD-RSH-CAM relaxation of the host's own cell in our DFT code (8 atoms): 51 s on 8 vCPUs (Intel Xeon).", "HSE06 single point of a reference in our DFT code (2 atoms): 5 s on 8 vCPUs (AMD EPYC).", "r²SCAN+rVV10 single point, with a search for lower states, in our DFT code, 4 runs (48 to 49 atoms): 83 to 156 s each on 8 vCPUs (AMD EPYC, Intel Xeon).", "r²SCAN+rVV10 single point of a reference in our DFT code (2 atoms): 4 s on 8 vCPUs (AMD EPYC)."]}